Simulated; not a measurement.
{"formula": "LaTe2", "space_group": "P4/nmm", "property": "surface energy and work function", "of": {"face": "(0 0 1)", "termination": "Te, with La at 0.86 Å beneath it as cut"}, "method": {"name": "r²SCAN+rVV10 on a slab", "program": "dft", "known_error": "In our r²SCAN tests, work functions were 0.2 eV too low on average and up to 0.7 (37 faces of 16 crystals), and five elements' mean surface energies within 21% of measurement; compounds' are untested."}, "notes": ["The surface stress is rough: in our test on one face of a metal, it went from 0.8 to 1.9 N/m with the mesh and the thickness.", "The cut breaks 9.7 La–Te (3.32 Å) bonds per nm², for the two new faces together.", "The slab is bare and stoichiometric. A learned potential (PET-OMat) chose its cut and starting positions, from which r²SCAN+rVV10 relaxed it. A reconstruction may have been missed, and no other thickness was tried.", "The values leave out spin–orbit coupling.", "The remaining notes are on the crystal's structure and ground state.", "A measured crystal that otherwise matches it is reported with a distortion to a lower symmetry, which the calculated one lacks."], "structure": {"origin_choice": 2, "cell": {"a": 4.551, "c": 9.216}, "sites": [["La", "2c", 0.25, 0.25, 0.2731], ["Te", "2a", 0.75, 0.25, 0], ["Te", "2c", 0.25, 0.25, 0.6334]], "relaxed_in": "r²SCAN+rVV10", "starting_structure": "a calculated one from the Materials Project", "slab": {"atoms": 12, "thickness_A": 18.4, "surface_cell": {"a": 4.55, "b": 4.55, "gamma": 90.0}}}, "values": {"surface_energy_J_per_m2": 0.52, "work_function_eV": 4.8, "tensile_surface_stress_averaged_over_directions_N_per_m": 1.7, "outer_atoms_move_out_from_slab_middle_A": {"Te": 0.09}}, "ground_state": {"method": "r²SCAN+rVV10", "program": "dft", "energy_above_hull_meV_per_atom": 0, "magnetic_order": "none"}, "run_times": {"this_property": ["The learned potential PET-OMat, first guess at the structure, which DFT may not use (6 atoms): 10 s on 4 vCPUs (AMD EPYC).", "The learned potential PET-OMat, screening and relaxations of candidate slabs, 3 runs (at most 112 atoms): from 26 s (1 face) to 3.3 min (12 faces) on 16 vCPUs (AMD EPYC), summing to 4.4 min.", "r²SCAN+rVV10 relaxation in a fixed cell, 4 runs (cell with vacuum): from 9 s (12 atoms, 64 k-points, 4 steps) to 88 s (36 atoms, 16 k-points, 6 steps) on 16 vCPUs (AMD EPYC), summing to 2.9 min.", "r²SCAN+rVV10 single point, 7 runs: from 9 s (6 atoms, 1,152 k-points) to 85 s (36 atoms, 36 k-points, cell with vacuum) on 16 vCPUs (AMD EPYC), summing to 4.3 min.", "r²SCAN+rVV10 single point (6 atoms, 1,080 k-points): 35 s on 4 vCPUs (AMD EPYC).", "r²SCAN+rVV10 single point with band energies (36 atoms, 36 k-points, bands at 14 k-points, cell with vacuum): 1.9 min on 16 vCPUs (AMD EPYC).", "Together these used 3.7 vCPU-hours.", "These runs were for 4 cuts of its faces together."]}}